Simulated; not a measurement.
{"formula": "Cs2PdBr6", "space_group": "Fm-3m", "property": "relaxed structure and formation energy", "method": {"name": "r²SCAN+rVV10", "program": "dft"}, "notes": ["A learned potential took the relaxation's first steps, and DFT finished it. No distortion of lower symmetry was looked for, except any that an order of spins or orbitals brings, so the crystal may be unstable against one.", "The hull is built from a list of measured and predicted phases of these elements, in the same method. Most of those were relaxed by a learned potential and then loosely by DFT, which in a few left the potential's cell as it was.", "In our tests the cohesive energies of 22 transition metals missed by 0.4 eV per atom on average, and a compound carries its elements' errors in proportion.", "The formation energy is relative to bcc Cs, fcc Pd (ferromagnetic in r²SCAN+rVV10, unlike the real metal; the moments lower that metal by about 10 meV per Pd atom) and solid Br₂.", "The relaxed crystal is itself among the listed phases, one from the Materials Project."], "caution": "Some of these results are doubtful; see the notes after them.", "structure": {"cell": {"a": 10.559}, "sites": [["Cs", "8c", 0.25, 0.25, 0.25], ["Pd", "4a", 0, 0, 0], ["Br", "24e", 0.2361, 0, 0]], "relaxed_in": "r²SCAN+rVV10", "before_relaxation": {"source": "a calculated one from the Materials Project", "space_group": "Fm-3m", "cell": {"a": 10.756}, "sites": [["Cs", "8c", 0.25, 0.25, 0.25], ["Pd", "4a", 0, 0, 0], ["Br", "24e", 0.2321, 0, 0]]}}, "values": {"formation_energy_eV_per_atom": -1.194, "energy_above_hull_meV_per_atom": 0, "cohesive_energy_eV_per_atom": 2.85, "band_gap_eV": 0.74, "gap_is_direct": false, "least_direct_gap_eV": 0.77, "density_g_per_cm3": 4.81, "volume_Å3_per_atom": 32.7, "magnetic_order": "none", "dimensions_of_bonding": 3, "is_polar": false, "nearest_neighbours_Å": {"Pd–Br": 2.49, "Cs–Br": 3.74}, "neighbours": {"Cs": "12 Br at 3.74 Å [CsBr₁₂ cuboctahedron]", "Pd": "6 Br at 2.49 Å [PdBr₆ octahedron]", "Br": "1 Pd at 2.49 Å and 4 Cs at 3.74 Å"}, "lowest_mixture_of_other_formulas": [{"formula": "Cs2PdBr5", "space_group": "P4/mmm", "share_of_atoms": 0.741, "formation_energy_eV_per_atom": -1.278, "structure_is_from": "Alexandria"}, {"formula": "CsBr4", "space_group": "P2_1/c", "share_of_atoms": 0.185, "formation_energy_eV_per_atom": -0.894, "structure_is_by_analogy": true}, {"formula": "PdBr3", "space_group": "C2/c", "share_of_atoms": 0.074, "formation_energy_eV_per_atom": -0.351, "structure_is_by_analogy": true}], "energy_above_that_mixture_meV_per_atom": -56}, "measured": ["Measured: band gap 1.6 eV (indirect).", "Measured: band gap 1.6 eV."], "notes_on_the_results": {"notes": ["Learned potentials relaxed some other structures of this formula and put them higher, and DFT didn't calculate them. The nearest is in space group I4/mmm, and is estimated to lie about 65 meV per atom higher.", "No moments survive from a start with parallel spins.", "The band gap is indirect, from Γ to X. The least direct gap lies at X.", "In our tests on compounds of Rh, Ir, Pd, Pt or Au with oxygen or a halogen, so narrow a gap in r²SCAN+rVV10 was typically 45 to 65% narrower than HSE06's, which may itself be too wide."], "on_the_method": {"known_error": "On compounds with a large volume per atom in our tests, it missed measured formation enthalpies by 0.06 eV per atom and volumes by 1.7% on average. Its competing phases and elements may have used any of our builds. Put on one zero, their energies agreed within 0.13 meV per atom in nine of ten, but about one magnetic run in fifty ended in another state."}}, "run_times": {"relaxation_and_ground_state": ["The learned potential PET-MAD, first guess at the structure, which DFT may not use (9 atoms): 19 s on 4 vCPUs (Intel Xeon).", "r²SCAN+rVV10 single point, 2 runs (9 atoms): 7 s (5×5×5 k-mesh) and 9 s (3×3×3 k-mesh, spin-polarised) on 4 vCPUs (AMD EPYC).", "r²SCAN+rVV10 relaxation (9 atoms, 3×3×3 k-mesh, 5 steps): 9 s on 4 vCPUs (AMD EPYC).", "r²SCAN+rVV10 single point with band energies, 3 runs (9 atoms, 5×5×5 k-mesh): from 10 s (bands at 11 k-points) to 15 s (bands at 33 k-points) on 4 vCPUs, summing to 39 s.", "Together these used 5.5 vCPU-minutes."]}}